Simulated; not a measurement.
{"formula": "Y2ZnGe", "space_group": "P2_1/m", "property": "electric field gradients and quadrupole couplings", "method": {"name": "r²SCAN", "program": "dft", "known_error": "In our tests on 74 crystals, none a known magnet or with a U, 83 quadrupole couplings lay typically 10% from the measured ones, but small ones can be far off, and in four salts with nearly degenerate d orbitals Fe's Mössbauer splittings were mostly 1.6 to 3 times too large."}, "notes": ["The gradients are for atoms at rest. Vzz is the tensor's principal value of largest size. A coupling is the size of eQVzz/h, for the isotope's tabulated quadrupole moment Q (Stone, IAEA, INDC(NDS)-0833, 2021). A site's number counts its element's sites in the structure's order.", "The gradients are those of the magnetic state, whose order, uneven filling of the orbitals or slight distortion can give a site a gradient or an asymmetry that the structure's symmetry forbids. Where it makes a site's atoms differ, the largest is given. An NQR line leaves out the hyperfine field of that order, which would split it."], "caution": "Some of these results are doubtful; see the notes after them.", "structure": {"cell": {"a": 5.803, "b": 4.074, "c": 8.34, "beta": 108.99}, "sites": [["Y", "2e", 0.2106, 0.25, 0.4287], ["Y", "2e", 0.7117, 0.25, 0.9302], ["Zn", "2e", 0.639, 0.25, 0.286], ["Ge", "2e", 0.1389, 0.25, 0.7882]], "relaxed_in": "r²SCAN", "starting_structure": "a calculated one from the Alexandria database"}, "values": {"sites": {"Y1": {"Vzz_1e21_V_per_m2": 1.69, "asymmetry": 0.2}, "Y2": {"Vzz_1e21_V_per_m2": -1.49, "asymmetry": 0.94}, "Zn": {"Vzz_1e21_V_per_m2": 2.49, "asymmetry": 0.55, "Vzz_axis": "along b", "isotope": "67Zn", "quadrupole_coupling_size_MHz": 7.33, "highest_NQR_line_MHz": 2.09}, "Ge": {"Vzz_1e21_V_per_m2": -1.92, "asymmetry": 0.14, "isotope": "73Ge", "quadrupole_coupling_size_MHz": 9.1, "highest_NQR_line_MHz": 1.52}}}, "ground_state": {"method": "r²SCAN", "program": "dft", "energy_above_hull_meV_per_atom": 49, "magnetic_order": "ferromagnetic", "kind_of_order_is_decided_in_this_method": false}, "notes_on_the_results": {"notes": ["At Y1, Y2 and Ge, a coarser mesh of k-points may change the gradient by up to a quarter, or by 0.04 × 10²¹ V/m² where it is small.", "Where the asymmetry is near 1, Vzz's sign and axis say little.", "The remaining notes are on the crystal's structure and ground state.", "DFT often gives a metal weak moments that the real one lacks, so this one's may not be real."]}, "run_times": {"this_property": ["r²SCAN single point with electric field gradients, 2 runs (8 atoms, spin-polarised): 65 s (968 k-points) and 2.2 min (2,112 k-points) on 16 vCPUs (AMD EPYC)."]}}